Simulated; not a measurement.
{"formula": "PrMn2O5", "space_group": "Pbam", "property": "a calculation that gave no result", "of": {"calculation": "the dielectric response"}, "method": {"name": "the dielectric response, for the crystal as relaxed in r²SCAN+U (U = 1.7 eV on Mn)", "program": "our DFT code"}, "notes": ["Perturbation theory here doesn't take r²SCAN+U with spin. So this calculation moves atoms for the vibrations and the Born charges, and takes the electronic permittivity from HSE06, or failing that from PBEsol. It also repeats the whole in PBEsol, for comparison.", "The remaining notes are on the crystal's structure and ground state.", "Pr is calculated as trivalent, with its 4f electrons held in the core, so their moment and levels are left out. Its PAW file is pslibrary's, regenerated with an added f projector that was set by agreement with VASP.", "Pr's filled 4f level can really lie above the anions' bands, and narrow the gap greatly.", "In our tests on oxides, the gap in r²SCAN with a U missed measured ones by 0.5 eV on average, and was about as often too wide as too narrow.", "r²SCAN+U can choose the wrong magnetic order, or give one to a crystal that really has none."], "structure": {"cell": {"a": 7.588, "b": 8.686, "c": 5.739}, "sites": [["Pr", "4g", 0.1427, 0.3273, 0], ["Mn", "4e", 0, 0, 0.2584], ["Mn", "4h", 0.0889, 0.6489, 0.5], ["O", "4f", 0, 0.5, 0.2796], ["O", "4g", 0.1549, 0.0505, 0], ["O", "4h", 0.1513, 0.0617, 0.5], ["O", "8i", 0.0961, 0.7944, 0.251]], "relaxed_in": "r²SCAN+U (U = 1.7 eV on Mn)", "starting_structure": "a measured one from the Crystallography Open Database"}, "ground_state": {"method": "r²SCAN+U", "program": "our DFT code", "energy_above_hull_meV_per_atom": 0, "magnetic_order_without_4f_moments": "antiferromagnetic"}, "notes_on_the_results": {"notes": ["It was stopped before it finished."]}, "run_times": {"this_calculation": ["Our DFT code, r²SCAN+U finite-difference Γ-point phonons with their ground state, unfinished (64 atoms, 24 k-points, spin-polarised): 5.0 h on 16 vCPUs (Intel Xeon)."]}}